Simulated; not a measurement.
{"formula": "Dy2O3", "space_group": "C2/m", "property": "surface energy and band edges", "of": {"face": "(2 0 -1)", "termination": "O, with O at 0.12 Å and 2 Dy at 0.89 Å beneath it as cut"}, "method": {"name": "r²SCAN on a slab, with HSE06 for the band edges that are marked so", "program": "our DFT code", "known_error": "In our tests on ten faces, ionisation energies were on average 0.4 eV off in HSE06 and 0.8 in r²SCAN, and up to 1.1 and 1.7 too low (MgO), and seven faces' affinities 0.3 and 0.4 eV off on average, and up to 0.9 and 1.2; the surface energy is untested."}, "notes": ["The cut breaks 11.4 Dy–O (2.23 to 2.25 Å) bonds per nm², for the two new faces together.", "The band edges leave out the 4f levels of Dy, which may really lie in the gap and set the ionisation energy or the affinity.", "The slab is bare and stoichiometric. A learned potential (PET-OMat) chose its cut and starting positions, from which r²SCAN relaxed it, with its middle held. A reconstruction may have been missed.", "The remaining notes are on the crystal's structure and ground state.", "Dy is calculated as trivalent, with its 4f electrons held in the core, so their moment and levels are left out. Its PAW file is pslibrary's, regenerated with an added f projector that was set by agreement with VASP.", "The gap in r²SCAN is usually too narrow, but the 4f levels that are left out, above all Pr's and Tb's, can really lie inside a wide gap, and make the real one narrower still."], "caution": "The crystal's structure or ground state is in some doubt; see the notes after the results.", "values": {"surface_energy_J_per_m2": 0.96, "ionisation_energy_eV": 6.54, "electron_affinity_eV": 1.98, "ionisation_energy_hse06_eV": 7.23, "electron_affinity_hse06_eV": 1.67, "gap_at_face_eV": 4.56, "tensile_surface_stress_averaged_over_directions_N_per_m": 2.8, "outer_atoms_move_out_from_slab_middle_A": {"O": -0.08}}, "structure": {"cell": {"a": 13.91, "b": 3.486, "c": 8.596, "beta": 100.07}, "sites": [["Dy", "4i", 0.135, 0, 0.487], ["Dy", "4i", 0.1907, 0, 0.1373], ["Dy", "4i", 0.4669, 0, 0.1869], ["O", "2a", 0, 0, 0], ["O", "4i", 0.0287, 0, 0.6564], ["O", "4i", 0.2941, 0, 0.3764], ["O", "4i", 0.3251, 0, 0.0299], ["O", "4i", 0.3721, 0, 0.7175]], "relaxed_in": "r²SCAN", "starting_structure": "a calculated one from the Open Quantum Materials Database", "slab": {"atoms": 45, "thickness_A": 17.5, "surface_cell": {"a": 3.49, "b": 10.22, "gamma": 80.2}}}, "ground_state": {"method": "r²SCAN", "program": "our DFT code", "energy_above_hull_meV_per_atom": 27, "magnetic_order_without_4f_moments": "none"}, "notes_on_the_results": {"notes": ["The remaining notes are on the crystal's structure and ground state.", "The crystal lies 27 meV per atom above another structure of this formula, one from the Materials Project in space group Ia-3."]}, "run_times": {"this_property": ["The learned potential PET-OMat, first guess at the structure, which DFT may not use (15 atoms): 13 s on 4 vCPUs (AMD EPYC).", "The learned potential PET-OMat, screening and relaxations of candidate slabs, 3 runs (at most 128 atoms): from 46 s (1 face) to 7.8 min (15 faces) on 16 vCPUs, summing to 10 min.", "Our DFT code, r²SCAN relaxation in a fixed cell (30 atoms, 10 k-points, cell with vacuum, 5 steps): 37 s on 4 vCPUs (Intel Xeon 6975P-C).", "Our DFT code, r²SCAN relaxation in a fixed cell, 7 runs (cell with vacuum): from 20 s (30 atoms, 10 k-points, 6 steps) to 1.7 min (135 atoms, 4 k-points, 6 steps) on 16 vCPUs (AMD EPYC), summing to 4.7 min.", "Our DFT code, r²SCAN single point, 7 runs: from 4 s (15 atoms, 60 k-points) to 52 s (30 atoms, 18 k-points, cell with vacuum) on 4 vCPUs, summing to 2.8 min.", "Our DFT code, r²SCAN single point, 10 runs: from 7 s (30 atoms, 36 k-points) to 54 s (135 atoms, 6 k-points, cell with vacuum) on 16 vCPUs (AMD EPYC), summing to 3.9 min.", "Our DFT code, r²SCAN single point with band energies, 4 runs (cell with vacuum): from 30 s (45 atoms, 18 k-points, bands at 28 k-points) to 2.5 min (135 atoms, 6 k-points, bands at 17 k-points) on 16 vCPUs (AMD EPYC), summing to 4.7 min.", "Our DFT code, r²SCAN single point with band energies, 2 runs (15 atoms, 36 k-points, bands at 1 k-point): 4 to 5 s each on 4 vCPUs (AMD EPYC).", "Our DFT code, HSE06 single point with band energies (15 atoms, 36 k-points, bands at 4 k-points): 81 s on 16 vCPUs (AMD EPYC).", "Our DFT code, HSE06 single point, 4 runs (cell with vacuum): from 4.4 min (30 atoms, 8 k-points) to 51 min (60 atoms, 4 k-points) on 16 vCPUs (AMD EPYC), summing to 1.8 h.", "Together these used 36 vCPU-hours.", "These runs were for 4 cuts of its faces together."]}}